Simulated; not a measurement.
{"formula": "Co2AlGe2", "space_group": "P-3m1", "property": "Bader charges", "method": {"name": "r²SCAN, with Bader's analysis of the density", "program": "our DFT code", "known_error": "In our tests on over 100 crystals, our DFT code's and VASP's mean charges of an element differed by 0.01 e in the median, and by about 0.3 e at most, in perchlorates, where our DFT code's match a calculation with all the electrons."}, "notes": ["A Bader charge is not an oxidation state: in a salt it's usually smaller, and in an alloy it also counts how the atoms share the space.", "Our own script averages the atoms' charges, and gives any maximum of the density on a bond between two like atoms of a non-metal or metalloid to those atoms.", "Electrons between the atoms, as in an electride, count as an atom's unless the density has a maximum there.", "The remaining notes are on the crystal's structure and ground state.", "r²SCAN puts the magnetic metals Cr, Fe and Co too low in energy beside many of their compounds, so one that has been made can seem unstable, most of all where that element is among its competing phases."], "values": {"mean_charges_e": {"Co": -0.96, "Al": 1.96, "Ge": -0.02}, "mean_basin_volumes_Å3": {"Co": 14.5, "Al": 6.0, "Ge": 15.6}}, "structure": {"cell": {"a": 4.023, "c": 4.72}, "sites": [["Co", "2d", "1/3", "2/3", 0.1565], ["Al", "1a", 0, 0, 0], ["Ge", "2d", "1/3", "2/3", 0.6564]], "relaxed_in": "r²SCAN", "starting_structure": "a calculated one from the Alexandria database"}, "ground_state": {"method": "r²SCAN", "program": "our DFT code", "energy_above_hull_meV_per_atom": 81, "magnetic_order": "none"}, "run_times": {"this_property": ["Our DFT code, r²SCAN single point with Bader charges (5 atoms, 1,617 k-points): 17 s on 4 vCPUs (AMD EPYC)."]}}